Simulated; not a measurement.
{"formula": "KTcF8", "space_group": "P4/nmm", "property": "spin–orbit splittings at the band edges", "method": {"name": "r²SCAN with spin–orbit coupling", "program": "dft", "known_error": "In our tests on 11 semiconductors with no atom heavier than tellurium, r²SCAN's split-off energies were typically 5% under the measured ones (in Carrier and Wei, arXiv:cond-mat/0403409), while its gaps are usually too narrow, and its spin splittings have had only one test against measurement (Sakano et al., arXiv:1205.3005)."}, "notes": ["The bands, and so the gap, were made self-consistent with spin–orbit coupling, with no atom moved.", "The crystal has an inversion, which with time reversal keeps every level twofold, so no band's spins are split.", "The remaining notes are on the crystal's structure and ground state.", "The gap of a halide in r²SCAN is typically 25 to 35% too narrow, by our tests."], "structure": {"origin_choice": 2, "cell": {"a": 7.306, "c": 4.929}, "sites": [["K", "2a", 0.75, 0.25, 0], ["Tc", "2c", 0.25, 0.25, 0.3923], ["F", "8i", 0.25, 0.0309, 0.5949], ["F", "8j", 0.0962, 0.0962, 0.1795]], "relaxed_in": "r²SCAN", "starting_structure": "a guess, made by putting other elements into another crystal's structure, and relaxing or resizing it with learned potentials"}, "values": {"r²SCAN_gap_without_the_coupling_eV": 1.18, "r²SCAN_gap_with_the_coupling_eV": 1.18, "valence_top_at": "Z", "conduction_bottom_at": "Γ", "valence_spin_splitting_meV": 0, "valence_spin_splitting_coefficient_α_eV_Å": 0, "conduction_spin_splitting_meV": 0, "conduction_spin_splitting_coefficient_α_eV_Å": 0}, "ground_state": {"method": "r²SCAN", "program": "dft", "energy_above_hull_meV_per_atom": 0, "magnetic_order": "none"}, "notes_on_the_results": {"notes": ["Without the coupling, neither edge is a threefold level that lies clear of the other bands, so no split-off energy is given."]}, "run_times": {"this_property": ["r²SCAN+SOC single point with band energies (20 atoms, 48 k-points, with a search for the band edges over many further k-points): 8 s on 16 vCPUs (AMD EPYC)."]}}